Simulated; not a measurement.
{"series": "Knocking atoms off a monolayer of MoS₂, then modified (S replaced by O: 12 in the cell, or 8.6 per nm²), along the normal", "what_changes": "the kicked atoms", "about": "These values are gathered from the members' own records, and the series may have further members that aren't given here. A pair of members is compared in the methods that have both. The methods disagree on it if two put it in opposite orders, each by more than any stated margin, and it's otherwise too close to tell if one is within that margin. Signs are counted likewise. A percentage is null where the mean size is within the margin. Agreement between methods doesn't show that they're right.", "quantities": [{"quantity": "the least kick that takes it off, in eV", "methods_and_checks": ["Molecular dynamics in r²SCAN in VASP, on few k-points, with each threshold found to within 3%. Where surfaces are compared, each has one site, chosen for its few bonds to the host, and beside a foreign atom if any is. It needn't be the easiest site. A group's atoms all get the same velocity, and the threshold for a recoil of just one of them could be quite different. A sample was searched again in other functionals. Three thresholds in r²SCAN were checked against electron-beam damage. A threshold's largest part is the energy to free an atom, which was checked by 24 elements' cohesive energies, without zero-point or spin–orbit terms. In r²SCAN those are a mean of 0.36 eV (6%) off, and the differences between elements 0.51 eV (25%), of which 94% have the right sign. The three thresholds meet the marks that were set beforehand, and those differences miss theirs, of 20%. Neither check has a surface of this sort, so it's unchecked."], "members": [{"member": "Mo from atom 16, with 6 bonds to O and S", "note": "MoO leaves. It probably has to squeeze past another atom.", "r²SCAN": 15.5}, {"member": "MoO from atom 16, with 7 bonds to Mo, O and S", "note": "It probably has to squeeze past another atom.", "r²SCAN": 17.8}]}, {"quantity": "the frozen removal energy, in eV", "methods_and_checks": ["In VASP, on few k-points. The energy to take the kicked atoms far away with every atom frozen, theirs and the slab's, as single points on the r²SCAN structure. The slab and the free atoms are each neutral, and each the lowest that a few starting spins led to. The other methods start from r²SCAN's electronic states, and only rVV10 has long-range dispersion. Nothing relaxes, so it's more than a desorption energy. It can't be measured."], "members": [{"member": "Mo from atom 16, with 6 bonds to O and S", "r²SCAN": 13.45, "r²SCAN+rVV10": 13.77, "PBEsol": 14.75, "RPBE": 12.52, "HSE06": 13.77}, {"member": "MoO from atom 16, with 7 bonds to Mo, O and S", "r²SCAN": 14.42, "r²SCAN+rVV10": 14.83, "PBEsol": 15.59, "RPBE": 12.95, "HSE06": 14.37}], "agreement": {"margin": 0.1, "all methods": {"on_each_member's_sign": {"agree": 2, "disagree": 0}, "on_each_pair's_order": {"agree": 1, "disagree": 0}}, "r²SCAN+rVV10 against r²SCAN": {"on_each_member's_sign": {"agree": 2, "disagree": 0}, "on_each_pair's_order": {"agree": 1, "disagree": 0}, "mean_difference": 0.365, "mean_absolute_difference_as_percent_of_the_mean_size": 2.6, "mean_absolute_difference_in_changes_between_members_as_percent_of_their_mean_size": 9.3}, "PBEsol against r²SCAN": {"on_each_member's_sign": {"agree": 2, "disagree": 0}, "on_each_pair's_order": {"agree": 1, "disagree": 0}, "mean_difference": 1.24, "mean_absolute_difference_as_percent_of_the_mean_size": 8.9, "mean_absolute_difference_in_changes_between_members_as_percent_of_their_mean_size": 13.4}, "RPBE against r²SCAN": {"on_each_member's_sign": {"agree": 2, "disagree": 0}, "on_each_pair's_order": {"agree": 1, "disagree": 0}, "mean_difference": -1.2, "mean_absolute_difference_as_percent_of_the_mean_size": 8.6, "mean_absolute_difference_in_changes_between_members_as_percent_of_their_mean_size": 55.7}, "HSE06 against r²SCAN": {"on_each_member's_sign": {"agree": 2, "disagree": 0}, "on_each_pair's_order": {"agree": 1, "disagree": 0}, "mean_difference": 0.135, "mean_absolute_difference_as_percent_of_the_mean_size": 1.3, "mean_absolute_difference_in_changes_between_members_as_percent_of_their_mean_size": 38.1}}}]}